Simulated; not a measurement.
{"formula": "Cs2CrAs2", "space_group": "Ibam", "property": "magnetic ground state among collinear orders", "method": {"name": "r²SCAN+rVV10", "program": "dft", "known_error": "On metals of V to Ni other than oxides and halides in our tests, it told rightly whether a magnet has a net moment or is an antiferromagnet in 82 of 96, made strong magnets' net moments 14% too large on average, and gave moments to 13 of 22 that have no magnetic order. Its competing phases and elements may have used any of our builds. Put on one zero, their energies agreed within 0.13 meV per atom in nine of ten, but about one magnetic run in fifty ended in another state."}, "notes": ["The moments are spins alone, and a site's is that within a sphere whose radius is about 0.4 of its atom's shortest bond.", "The polarisation is averaged over about 0.1 eV.", "r²SCAN puts the magnetic metals Cr, Fe and Co too low in energy beside many of their compounds, so one that has been made can seem unstable, most of all where that element is among its competing phases.", "r²SCAN+rVV10 can give a metal moments that are too large, or that the real one lacks, and can choose the wrong order."], "caution": "Some of these results are doubtful; see the notes after them.", "structure": {"cell": {"a": 7.637, "b": 14.261, "c": 6.478}, "sites": [["Cs", "8j", 0.1505, 0.3466, 0], ["Cr", "4a", 0, 0, 0.25], ["As", "8j", 0.1647, 0.0888, 0]], "relaxed_in": "r²SCAN+rVV10", "starting_structure": "a calculated one from the Open Quantum Materials Database"}, "values": {"magnetic_order": "ferromagnetic", "kind_of_order_is_decided_in_this_method": false, "net_moment_μB_per_formula_unit": 2.0, "magnetisation_T": 0.13, "site_moments_μB": {"Cr": 2.65, "As": -0.23}, "spin_polarisation_at_fermi_level_percent": 100, "whole_band_gap_of_the_insulating_spin_eV": 1.54, "list_of_orders": [{"order": "parallel spins", "energy_meV_per_magnetic_atom": 0}, {"order": "spins opposed in none of the Cr–Cr pairs at 3.24 Å, all at 7.64 Å and half at 8.09 Å", "energy_meV_per_magnetic_atom": 3.9}, {"order": "spins opposed in none of the Cr–Cr pairs at 3.24 Å, none at 7.64 Å and all at 8.09 Å", "energy_meV_per_magnetic_atom": 7.4}, {"order": "spins opposed in half of the Cr–Cr pairs at 3.24 Å, all at 7.64 Å and half at 8.09 Å", "energy_meV_per_magnetic_atom": 72}, {"order": "spins opposed in all of the Cr–Cr pairs at 3.24 Å, all at 7.64 Å and half at 8.09 Å (2.1 μB on Cr)", "energy_meV_per_magnetic_atom": 284}]}, "ground_state": {"method": "r²SCAN+rVV10", "program": "dft", "energy_above_hull_meV_per_atom": 20}, "notes_on_the_results": {"notes": ["By their coarse meshes of k-points, the list's energies can be several meV off.", "The magnetic order is undecided, since the lowest states are too close to rank with confidence. One of them has opposed spins and no net moment, and the values are for another.", "This is the lowest state found from nine collinear starts. The list's distances and energies, per Cr, are from rougher runs with fewer k-points, on the structure relaxed from parallel spins. With the two compared states relaxed and with the full k-points, the best other state lies 3.2 meV per Cr higher. The list leaves out further states, from +72 up.", "It is a half-metal, with its gap in the minority spin."]}}